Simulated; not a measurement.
{"formula": "Zn2GeSe4", "space_group": "I-4", "property": "band gap under pressure", "method": {"name": "r²SCAN, from cells of slightly less and more volume with the shape and atoms relaxed, at 0 K", "program": "dft", "known_error": "In our tests of r²SCAN on nine mostly stiff crystals without moments, the gap's dE/d ln V was on average 1.0 eV from the measured one and its dE/dP 7 meV per GPa, though a soft crystal's error per GPa can be many times that."}, "notes": ["The remaining notes are on the crystal's structure and ground state.", "The gap in r²SCAN is typically 20 to 30% too narrow, by our tests."], "caution": "The crystal's structure or ground state is in some doubt; see the notes after the results.", "values": {"gap_slope_with_pressure_meV_per_GPa": 48.3, "gap_slope_with_log_volume_eV": -2.14, "least_direct_gap_slope_with_log_volume_eV": -2.14, "hydrostatic_bulk_modulus_GPa": 44.4}, "structure": {"cell": {"a": 5.485, "c": 11.12}, "sites": [["Zn", "2a", 0, 0, 0], ["Zn", "2c", 0, 0.5, 0.25], ["Ge", "2b", 0, 0, 0.5], ["Se", "8g", 0.2257, 0.2586, 0.631]], "relaxed_in": "r²SCAN", "starting_structure": "a calculated one from the Alexandria database"}, "ground_state": {"method": "r²SCAN", "program": "dft", "energy_above_hull_meV_per_atom": 16, "band_gap_eV": 1.49, "magnetic_order": "none"}, "notes_on_the_results": {"notes": ["With 2% less and more volume (steps of 0.02 in ln V), and the shape and atoms relaxed, the pressure changes by +0.93 and −0.84 GPa, which is a bulk modulus of 44.4 GPa. Each 1% of volume changes a by 0.30% and c by 0.40%.", "The r²SCAN gap changes by +43 meV when squeezed and by −43 meV when stretched, so dE/d ln V is −2.14 eV and dE/dP is 48.3 meV per GPa.", "The gap stays direct, so the least direct gap has nearly the same slope.", "The remaining notes are on the crystal's structure and ground state.", "Another structure of this formula, one from the Materials Project in space group I-42m, lies 6 meV per atom below the crystal."]}, "run_times": {"this_property": ["r²SCAN relaxation in a fixed cell, 5 runs (7 atoms, 245 k-points): from 8 s (1 step) to 12 s (4 steps) on 16 vCPUs (AMD EPYC), summing to 51 s.", "r²SCAN single point with band energies, 3 runs (7 atoms, bands at 24 k-points): from 8 s (4×4×4 k-mesh) to 11 s (75 k-points) on 4 vCPUs (AMD EPYC), summing to 29 s.", "Together these used 16 vCPU-minutes."]}}